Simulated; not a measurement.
{"material": "amorphous Ti₀.₆Ga₀.₄O₁.₈ on GaN", "family": "amorphous insulators on GaN and silicon carbide", "design": {"channel": "GaN", "host": "Ti", "guest": "Ga", "share": 0.4, "nitrogen": 0}, "what": "one periodic stack of amorphous Ti₀.₆Ga₀.₄O₁.₈ and GaN(0001), with two interfaces", "formula": "Ga136Ti24H18N120O81", "method": "Quenched from the melt with the learned potential PET-MAD, and partly relaxed in r²SCAN with the channel's inner planes held. The barriers use this stack's line-up, HSE06 edges for the channel, and dielectric-dependent PBE0 edges for the vibrating glass. The channel is two mirrored halves, whose backs are capped with hydrogen and face each other across a gap.", "check_against_measurements": {"summary": "Barriers for holes were compared with 18 photoemission values from three groups, mostly of simple oxides on GaN. A change of insulator within one group's values was 0.63 eV off, against 1.03 eV for predicting no change, but among the metal oxides alone it was hardly better than predicting no change. Barriers for electrons failed the same check (1.6 eV off, no better than no change), and oxynitrides, the interface's own dipole and the other properties are unchecked.", "properties": {"barrier for holes": {"bar": "missed, with an error in a change of 0.63 eV, where 0.5 was allowed and predicting no change gives 1.03", "least_change_taken_as_resolved": "0.65 eV"}}, "failed": {"barrier for electrons": "an error in a change of 1.63 eV, against a bar of 0.50 and 1.60 for predicting no change"}}, "caveats": ["The hybrid's gaps of these glasses can miss those of real films by about 2 eV either way. Silica's is 9.9 eV against a measured 8.9 (Afanas'ev and Stesmans, 2000), and MgO's barriers on GaN are 2.3 eV for holes and 0.1 for electrons, against a measured 1.2 and 2.8 (Supardan and colleagues, 2019)."], "caution": "Some of these results are doubtful; see the notes after them.", "against_photoemission": "This very pair wasn't compared. In the check's TiO₂ on GaN, the insulator's conduction edge over the channel's valence edge is 0.53 eV above one group's measured value, and the barrier for holes is 0.34 eV above one group's measured value. This design may miss by another amount.", "quench_ps": 14.4, "barriers_ev": {"electrons": 0.98, "holes": 1.022}, "r2scan_gap_at_one_k_point_ev": 2.315, "largest_force_left_ev_angstrom": 0.112, "structure_from_learned_potential": {"lattice_angstrom": [[9.567, 5.524, 0.0], [-9.567, 5.524, 0.0], [0.0, 0.0, 45.748]], "sites_fractional": [["Ga", 0.0008, 0.5062, 0.6121], ["Ga", 0.1669, 0.8349, 0.6126], ["Ga", 0.9968, 0.9999, 0.6125], ["Ga", 0.1674, 0.3362, 0.6161], ["Ga", 0.3333, 0.6722, 0.6141], ["Ga", 0.3343, 0.1715, 0.614], ["Ga", 0.499, 0.5023, 0.6128], ["Ga", 0.6651, 0.8353, 0.613], ["Ga", 0.5008, 0.0044, 0.612], ["Ga", 0.6669, 0.3373, 0.6111], ["Ga", 0.8317, 0.6699, 0.6124], ["Ga", 0.8313, 0.1657, 0.6117], ["N", 0.1692, 0.6702, 0.5984], ["N", 0.3323, 0.0041, 0.5994], ["N", 0.1653, 0.1689, 0.6006], ["N", 0.3318, 0.5035, 0.6001], ["N", 0.4999, 0.837, 0.5989], ["N", 0.4987, 0.3369, 0.5983], ["N", 0.6645, 0.6688, 0.5987], ["N", 0.8313, 0.9991, 0.5979], ["N", 0.6667, 0.1703, 0.5983], ["N", 0.8338, 0.5041, 0.5985], ["N", 0.0008, 0.8341, 0.599], ["N", 0.0007, 0.3361, 0.6008], ["Ga", 0.1677, 0.6674, 0.5563], ["Ga", 0.3331, 0.0008, 0.5567], ["Ga", 0.1667, 0.1674, 0.5574], ["Ga", 0.3329, 0.5005, 0.5573], ["Ga", 0.5, 0.8334, 0.5566], ["Ga", 0.4994, 0.3338, 0.5563], ["Ga", 0.6662, 0.6669, 0.5564], ["Ga", 0.8328, 0.9992, 0.556], ["Ga", 0.6666, 0.1669, 0.556], ["Ga", 0.8335, 0.5007, 0.5562], ["Ga", 0.0003, 0.8333, 0.5565], ["Ga", 0.0009, 0.3338, 0.5572], ["N", 0.0, 0.5, 0.5425], ["N", 0.1667, 0.8333, 0.5425], ["N", 0.0, 0.0, 0.5425], ["N", 0.1667, 0.3333, 0.5425], ["N", 0.3333, 0.6667, 0.5425], ["N", 0.3333, 0.1667, 0.5425], ["N", 0.5, 0.5, 0.5425], ["N", 0.6667, 0.8333, 0.5425], ["N", 0.5, 0.0, 0.5425], ["N", 0.6667, 0.3333, 0.5425], ["N", 0.8333, 0.6667, 0.5425], ["N", 0.8333, 0.1667, 0.5425], ["Ga", 0.0, 0.5, 0.4998], ["Ga", 0.1667, 0.8333, 0.4998], ["Ga", 0.0, 0.0, 0.4998], ["Ga", 0.1667, 0.3333, 0.4998], ["Ga", 0.3333, 0.6667, 0.4998], ["Ga", 0.3333, 0.1667, 0.4998], ["Ga", 0.5, 0.5, 0.4998], ["Ga", 0.6667, 0.8333, 0.4998], ["Ga", 0.5, 0.0, 0.4998], ["Ga", 0.6667, 0.3333, 0.4998], ["Ga", 0.8333, 0.6667, 0.4998], ["Ga", 0.8333, 0.1667, 0.4998], ["N", 0.1667, 0.6667, 0.4858], ["N", 0.3333, 1.0, 0.4858], ["N", 0.1667, 0.1667, 0.4858], ["N", 0.3333, 0.5, 0.4858], ["N", 0.5, 0.8333, 0.4858], ["N", 0.5, 0.3333, 0.4858], ["N", 0.6667, 0.6667, 0.4858], ["N", 0.8333, 1.0, 0.4858], ["N", 0.6667, 0.1667, 0.4858], ["N", 0.8333, 0.5, 0.4858], ["N", 0.0, 0.8333, 0.4858], ["N", 1.0, 0.3333, 0.4858], ["Ga", 0.1667, 0.6667, 0.443], ["Ga", 0.3333, 1.0, 0.443], ["Ga", 0.1667, 0.1667, 0.443], ["Ga", 0.3333, 0.5, 0.443], ["Ga", 0.5, 0.8333, 0.443], ["Ga", 0.5, 0.3333, 0.443], ["Ga", 0.6667, 0.6667, 0.443], ["Ga", 0.8333, 1.0, 0.443], ["Ga", 0.6667, 0.1667, 0.443], ["Ga", 0.8333, 0.5, 0.443], ["Ga", 0.0, 0.8333, 0.443], ["Ga", 1.0, 0.3333, 0.443], ["N", 0.0, 0.5, 0.429], ["N", 0.1667, 0.8333, 0.429], ["N", 0.0, 0.0, 0.429], ["N", 0.1667, 0.3333, 0.429], ["N", 0.3333, 0.6667, 0.429], ["N", 0.3333, 0.1667, 0.429], ["N", 0.5, 0.5, 0.429], ["N", 0.6667, 0.8333, 0.429], ["N", 0.5, 0.0, 0.429], ["N", 0.6667, 0.3333, 0.429], ["N", 0.8333, 0.6667, 0.429], ["N", 0.8333, 0.1667, 0.429], ["Ga", 0.0, 0.5, 0.3862], ["Ga", 0.1667, 0.8333, 0.3862], ["Ga", 0.0, 0.0, 0.3862], ["Ga", 0.1667, 0.3333, 0.3862], ["Ga", 0.3333, 0.6667, 0.3862], ["Ga", 0.3333, 0.1667, 0.3862], ["Ga", 0.5, 0.5, 0.3862], ["Ga", 0.6667, 0.8333, 0.3862], ["Ga", 0.5, 0.0, 0.3862], ["Ga", 0.6667, 0.3333, 0.3862], ["Ga", 0.8333, 0.6667, 0.3862], ["Ga", 0.8333, 0.1667, 0.3862], ["N", 0.1667, 0.6667, 0.3722], ["N", 0.3333, 1.0, 0.3722], ["N", 0.1667, 0.1667, 0.3722], ["N", 0.3333, 0.5, 0.3722], ["N", 0.5, 0.8333, 0.3722], ["N", 0.5, 0.3333, 0.3722], ["N", 0.6667, 0.6667, 0.3722], ["N", 0.8333, 1.0, 0.3722], ["N", 0.6667, 0.1667, 0.3722], ["N", 0.8333, 0.5, 0.3722], ["N", 0.0, 0.8333, 0.3722], ["N", 1.0, 0.3333, 0.3722], ["H", 0.3333, 1.0, 0.3499], ["H", 0.1667, 0.1667, 0.3499], ["H", 0.3333, 0.5, 0.3499], ["H", 0.5, 0.8333, 0.3499], ["H", 0.6667, 0.6667, 0.3499], ["H", 0.6667, 0.1667, 0.3499], ["H", 0.8333, 0.5, 0.3499], ["H", 0.0, 0.8333, 0.3499], ["H", 1.0, 0.3333, 0.3499], ["Ga", 0.9997, 0.5031, 0.0022], ["Ga", 0.1686, 0.8381, 0.0002], ["Ga", 0.9993, 0.0039, 0.999], ["Ga", 0.1651, 0.3355, 0.0], ["Ga", 0.3347, 0.669, 0.9992], ["Ga", 0.3343, 0.1696, 0.0001], ["Ga", 0.5057, 0.5013, 0.0016], ["Ga", 0.6668, 0.8343, 0.9998], ["Ga", 0.4977, 0.9981, 0.0013], ["Ga", 0.666, 0.3293, 0.0025], ["Ga", 0.8357, 0.6696, 0.0026], ["Ga", 0.8315, 0.1676, 0.0001], ["N", 0.1687, 0.6704, 0.0143], ["N", 0.3321, 0.003, 0.0143], ["N", 0.1684, 0.1711, 0.0137], ["N", 0.3358, 0.5017, 0.0126], ["N", 0.4991, 0.8314, 0.0144], ["N", 0.5011, 0.3336, 0.0153], ["N", 0.6691, 0.6686, 0.0152], ["N", 0.832, 0.0019, 0.0141], ["N", 0.6648, 0.1622, 0.015], ["N", 0.8317, 0.4998, 0.0149], ["N", 0.0028, 0.8385, 0.0141], ["N", 0.9988, 0.3355, 0.0146], ["Ga", 0.1677, 0.6677, 0.0568], ["Ga", 0.3331, 0.0006, 0.0569], ["Ga", 0.1669, 0.1671, 0.0564], ["Ga", 0.3335, 0.5004, 0.0563], ["Ga", 0.5001, 0.8327, 0.0567], ["Ga", 0.4998, 0.3331, 0.0573], ["Ga", 0.6669, 0.6673, 0.0573], ["Ga", 0.8332, 0.0001, 0.0564], ["Ga", 0.6667, 0.1654, 0.0573], ["Ga", 0.8331, 0.4999, 0.0575], ["Ga", 0.0011, 0.835, 0.0568], ["Ga", 0.9997, 0.3331, 0.057], ["N", 0.0, 0.5, 0.0708], ["N", 0.1667, 0.8333, 0.0708], ["N", 0.0, 0.0, 0.0708], ["N", 0.1667, 0.3333, 0.0708], ["N", 0.3333, 0.6667, 0.0708], ["N", 0.3333, 0.1667, 0.0708], ["N", 0.5, 0.5, 0.0708], ["N", 0.6667, 0.8333, 0.0708], ["N", 0.5, 0.0, 0.0708], ["N", 0.6667, 0.3333, 0.0708], ["N", 0.8333, 0.6667, 0.0708], ["N", 0.8333, 0.1667, 0.0708], ["Ga", 0.0, 0.5, 0.1135], ["Ga", 0.1667, 0.8333, 0.1135], ["Ga", 0.0, 0.0, 0.1135], ["Ga", 0.1667, 0.3333, 0.1135], ["Ga", 0.3333, 0.6667, 0.1135], ["Ga", 0.3333, 0.1667, 0.1135], ["Ga", 0.5, 0.5, 0.1135], ["Ga", 0.6667, 0.8333, 0.1135], ["Ga", 0.5, 0.0, 0.1135], ["Ga", 0.6667, 0.3333, 0.1135], ["Ga", 0.8333, 0.6667, 0.1135], ["Ga", 0.8333, 0.1667, 0.1135], ["N", 0.1667, 0.6667, 0.1275], ["N", 0.3333, 1.0, 0.1275], ["N", 0.1667, 0.1667, 0.1275], ["N", 0.3333, 0.5, 0.1275], ["N", 0.5, 0.8333, 0.1275], ["N", 0.5, 0.3333, 0.1275], ["N", 0.6667, 0.6667, 0.1275], ["N", 0.8333, 1.0, 0.1275], ["N", 0.6667, 0.1667, 0.1275], ["N", 0.8333, 0.5, 0.1275], ["N", 0.0, 0.8333, 0.1275], ["N", 1.0, 0.3333, 0.1275], ["Ga", 0.1667, 0.6667, 0.1703], ["Ga", 0.3333, 1.0, 0.1703], ["Ga", 0.1667, 0.1667, 0.1703], ["Ga", 0.3333, 0.5, 0.1703], ["Ga", 0.5, 0.8333, 0.1703], ["Ga", 0.5, 0.3333, 0.1703], ["Ga", 0.6667, 0.6667, 0.1703], ["Ga", 0.8333, 1.0, 0.1703], ["Ga", 0.6667, 0.1667, 0.1703], ["Ga", 0.8333, 0.5, 0.1703], ["Ga", 0.0, 0.8333, 0.1703], ["Ga", 1.0, 0.3333, 0.1703], ["N", 0.0, 0.5, 0.1843], ["N", 0.1667, 0.8333, 0.1843], ["N", 0.0, 0.0, 0.1843], ["N", 0.1667, 0.3333, 0.1843], ["N", 0.3333, 0.6667, 0.1843], ["N", 0.3333, 0.1667, 0.1843], ["N", 0.5, 0.5, 0.1843], ["N", 0.6667, 0.8333, 0.1843], ["N", 0.5, 0.0, 0.1843], ["N", 0.6667, 0.3333, 0.1843], ["N", 0.8333, 0.6667, 0.1843], ["N", 0.8333, 0.1667, 0.1843], ["Ga", 0.0, 0.5, 0.2271], ["Ga", 0.1667, 0.8333, 0.2271], ["Ga", 0.0, 0.0, 0.2271], ["Ga", 0.1667, 0.3333, 0.2271], ["Ga", 0.3333, 0.6667, 0.2271], ["Ga", 0.3333, 0.1667, 0.2271], ["Ga", 0.5, 0.5, 0.2271], ["Ga", 0.6667, 0.8333, 0.2271], ["Ga", 0.5, 0.0, 0.2271], ["Ga", 0.6667, 0.3333, 0.2271], ["Ga", 0.8333, 0.6667, 0.2271], ["Ga", 0.8333, 0.1667, 0.2271], ["N", 0.1667, 0.6667, 0.2411], ["N", 0.3333, 1.0, 0.2411], ["N", 0.1667, 0.1667, 0.2411], ["N", 0.3333, 0.5, 0.2411], ["N", 0.5, 0.8333, 0.2411], ["N", 0.5, 0.3333, 0.2411], ["N", 0.6667, 0.6667, 0.2411], ["N", 0.8333, 1.0, 0.2411], ["N", 0.6667, 0.1667, 0.2411], ["N", 0.8333, 0.5, 0.2411], ["N", 0.0, 0.8333, 0.2411], ["N", 1.0, 0.3333, 0.2411], ["H", 0.3333, 1.0, 0.2634], ["H", 0.1667, 0.1667, 0.2634], ["H", 0.3333, 0.5, 0.2634], ["H", 0.5, 0.8333, 0.2634], ["H", 0.6667, 0.6667, 0.2634], ["H", 0.6667, 0.1667, 0.2634], ["H", 0.8333, 0.5, 0.2634], ["H", 0.0, 0.8333, 0.2634], ["H", 1.0, 0.3333, 0.2634], ["O", 0.8126, 0.6709, 0.6527], ["Ti", 0.3334, 0.8613, 0.6761], ["O", 0.006, 0.1769, 0.904], ["O", 0.675, 0.6638, 0.8164], ["O", 0.129, 0.1486, 0.8154], ["O", 0.928, 0.195, 0.8511], ["O", 0.6806, 0.3891, 0.9147], ["O", 0.8028, 0.1201, 0.6503], ["O", 0.193, 0.3426, 0.7609], ["O", 0.6597, 0.3446, 0.6511], ["O", 0.7922, 0.9573, 0.6991], ["O", 0.8404, 0.1887, 0.9595], ["O", 0.9852, 0.8309, 0.8027], ["Ga", 0.3381, 0.4163, 0.885], ["O", 0.4451, 0.307, 0.8314], ["Ti", 0.0321, 0.3244, 0.8803], ["O", 0.7859, 0.9709, 0.7977], ["O", 0.5032, 0.5096, 0.654], ["Ti", 0.8911, 0.4986, 0.7303], ["O", 0.6479, 0.6578, 0.6988], ["O", 0.1346, 0.348, 0.9599], ["Ti", 0.1487, 0.498, 0.9369], ["O", 0.1851, 0.7334, 0.7908], ["O", 0.8509, 0.6825, 0.9614], ["Ti", 0.5222, 0.1967, 0.6756], ["Ti", 0.1447, 0.8353, 0.816], ["Ga", 0.6721, 0.5078, 0.6736], ["O", 0.1882, 0.0781, 0.8695], ["O", 0.6476, 0.8226, 0.6541], ["O", 0.2355, 0.4763, 0.9063], ["O", 0.6702, 0.0049, 0.7472], ["Ga", 0.2595, 0.2785, 0.7918], ["Ga", 0.5105, 0.5079, 0.8258], ["O", 0.5369, 0.1953, 0.7427], ["Ga", 0.3522, 0.5268, 0.7615], ["O", 0.9949, 0.5276, 0.9615], ["O", 0.178, 0.8265, 0.6534], ["Ti", 0.8427, 0.843, 0.6766], ["O", 0.9633, 0.8157, 0.7003], ["Ga", 0.3458, 0.3377, 0.6784], ["O", 0.1845, 0.3207, 0.8619], ["Ti", 0.5574, 0.3534, 0.7613], ["O", 0.1792, 0.9371, 0.7479], ["Ga", 0.6907, 0.683, 0.9454], ["O", 0.6521, 0.8061, 0.9608], ["O", 0.6599, 0.1503, 0.695], ["Ti", 0.0553, 0.6376, 0.8806], ["Ti", 0.3297, 0.0954, 0.734], ["O", 0.3697, 0.2022, 0.9606], ["Ti", 0.0272, 0.6592, 0.6802], ["O", 0.1568, 0.6707, 0.9164], ["Ti", 0.7765, 0.2869, 0.9317], ["O", 0.2578, 0.195, 0.713], ["O", 0.926, 0.6468, 0.905], ["Ti", 0.828, 0.8318, 0.8137], ["O", 0.4467, 0.3632, 0.9068], ["O", 0.8354, 0.5341, 0.6946], ["O", 0.7167, 0.4593, 0.8551], ["O", 0.1913, 0.3472, 0.6563], ["Ga", 0.9894, 0.8541, 0.7402], ["O", 0.454, 0.954, 0.9628], ["O", 0.0042, 0.6759, 0.7465], ["O", 0.3643, 0.1998, 0.6539], ["Ti", 0.4885, 0.8327, 0.7387], ["Ga", 0.3408, 0.1263, 0.8475], ["O", 0.3647, 0.4733, 0.8014], ["Ga", 0.551, 0.0341, 0.8824], ["O", 0.8083, 0.7936, 0.7559], ["O", 0.5107, 0.1556, 0.862], ["O", 0.0236, 0.2655, 0.7068], ["O", 0.6901, 0.1488, 0.9083], ["O", 0.6556, 0.2968, 0.9627], ["Ti", 0.6363, 0.493, 0.8884], ["O", 0.4047, 0.9056, 0.9039], ["O", 0.0175, 0.5505, 0.6511], ["Ti", 0.2057, 0.7564, 0.7519], ["O", 0.3597, 0.2179, 0.769], ["Ga", 0.9861, 0.1627, 0.943], ["O", 0.9594, 0.9626, 0.6513], ["O", 0.4985, 0.0133, 0.6527], ["O", 0.3377, 0.5005, 0.6981], ["O", 0.1166, 0.7695, 0.8534], ["Ti", 0.7652, 0.0742, 0.8312], ["Ga", 0.1122, 0.2116, 0.7309], ["Ti", 0.9989, 0.6759, 0.9414], ["O", 0.3013, 0.6575, 0.9583], ["O", 0.2069, 0.7663, 0.704], ["O", 0.2997, 0.6534, 0.7475], ["Ga", 0.6886, 0.1725, 0.7346], ["O", 0.377, 0.0391, 0.698], ["Ga", 0.4806, 0.6602, 0.6753], ["O", 0.8906, 0.9394, 0.8464], ["Ti", 0.3308, 0.8331, 0.9384], ["O", 0.295, 0.001, 0.818], ["O", 0.632, 0.972, 0.856], ["Ti", 0.0636, 0.1119, 0.8516], ["Ti", 0.6514, 0.635, 0.7384], ["O", 0.549, 0.72, 0.7553], ["O", 0.486, 0.4747, 0.7503], ["O", 0.6881, 0.6503, 0.9071], ["Ti", 0.6295, 0.3047, 0.8328], ["O", 0.0451, 0.5204, 0.7053], ["O", 0.5249, 0.3476, 0.6951], ["Ti", 0.6883, 0.0074, 0.6765], ["O", 0.4985, 0.5323, 0.8651], ["O", 0.6382, 0.3785, 0.7957], ["Ga", 0.1412, 0.4279, 0.6896], ["O", 0.7159, 0.203, 0.8222], ["O", 0.1634, 0.8293, 0.9582], ["Ga", 0.8115, 0.9697, 0.7569], ["O", 0.5532, 0.4999, 0.9617], ["O", 0.0023, 0.0272, 0.9602], ["O", 0.8323, 0.3336, 0.7477], ["O", 0.027, 0.4816, 0.8644], ["O", 0.9649, 0.3824, 0.9169], ["O", 0.7215, 0.5124, 0.7439], ["O", 0.3899, 0.9139, 0.7502], ["Ti", 0.5181, 0.3352, 0.9426], ["O", 0.9956, 0.0395, 0.7475], ["O", 0.493, 0.8341, 0.6984], ["O", 0.3488, 0.6998, 0.6546]]}, "structure_after_r2scan": {"lattice_angstrom": [[9.567, 5.524, 0.0], [-9.567, 5.524, 0.0], [0.0, 0.0, 45.748]], "sites_fractional": [["Ga", 0.0013, 0.5036, 0.612], ["Ga", 0.1677, 0.8322, 0.6127], ["Ga", 0.9976, 0.9971, 0.6126], ["Ga", 0.1679, 0.3335, 0.616], ["Ga", 0.334, 0.6691, 0.6139], ["Ga", 0.3349, 0.1687, 0.614], ["Ga", 0.4998, 0.4996, 0.6127], ["Ga", 0.6657, 0.8324, 0.6131], ["Ga", 0.501, 0.0015, 0.6119], ["Ga", 0.6675, 0.3341, 0.6112], ["Ga", 0.832, 0.6668, 0.6123], ["Ga", 0.8315, 0.1626, 0.612], ["N", 0.1699, 0.6679, 0.5984], ["N", 0.3328, 0.0016, 0.5994], ["N", 0.166, 0.1664, 0.6006], ["N", 0.3326, 0.501, 0.6001], ["N", 0.5007, 0.8346, 0.599], ["N", 0.4995, 0.3343, 0.5984], ["N", 0.6652, 0.6664, 0.5987], ["N", 0.8321, 0.9965, 0.598], ["N", 0.6673, 0.1675, 0.5984], ["N", 0.834, 0.5014, 0.5985], ["N", 0.0014, 0.8312, 0.5991], ["N", 0.0007, 0.3333, 0.6009], ["Ga", 0.1678, 0.6672, 0.5563], ["Ga", 0.3331, 0.0005, 0.5567], ["Ga", 0.1669, 0.1671, 0.5574], ["Ga", 0.333, 0.5002, 0.5572], ["Ga", 0.5001, 0.8332, 0.5566], ["Ga", 0.4996, 0.3335, 0.5563], ["Ga", 0.6663, 0.6667, 0.5564], ["Ga", 0.8328, 0.9989, 0.5561], ["Ga", 0.6667, 0.1666, 0.5561], ["Ga", 0.8335, 0.5005, 0.5562], ["Ga", 0.0003, 0.833, 0.5565], ["Ga", 0.0008, 0.3333, 0.5573], ["N", 0.0, 0.5, 0.5425], ["N", 0.1667, 0.8333, 0.5425], ["N", 0.0, 0.0, 0.5425], ["N", 0.1667, 0.3333, 0.5425], ["N", 0.3333, 0.6667, 0.5425], ["N", 0.3333, 0.1667, 0.5425], ["N", 0.5, 0.5, 0.5425], ["N", 0.6667, 0.8333, 0.5425], ["N", 0.5, 0.0, 0.5425], ["N", 0.6667, 0.3333, 0.5425], ["N", 0.8333, 0.6667, 0.5425], ["N", 0.8333, 0.1667, 0.5425], ["Ga", 0.0, 0.5, 0.4998], ["Ga", 0.1667, 0.8333, 0.4998], ["Ga", 0.0, 0.0, 0.4998], ["Ga", 0.1667, 0.3333, 0.4998], ["Ga", 0.3333, 0.6667, 0.4998], ["Ga", 0.3333, 0.1667, 0.4998], ["Ga", 0.5, 0.5, 0.4998], ["Ga", 0.6667, 0.8333, 0.4998], ["Ga", 0.5, 0.0, 0.4998], ["Ga", 0.6667, 0.3333, 0.4998], ["Ga", 0.8333, 0.6667, 0.4998], ["Ga", 0.8333, 0.1667, 0.4998], ["N", 0.1667, 0.6667, 0.4858], ["N", 0.3333, 1.0, 0.4858], ["N", 0.1667, 0.1667, 0.4858], ["N", 0.3333, 0.5, 0.4858], ["N", 0.5, 0.8333, 0.4858], ["N", 0.5, 0.3333, 0.4858], ["N", 0.6667, 0.6667, 0.4858], ["N", 0.8333, 1.0, 0.4858], ["N", 0.6667, 0.1667, 0.4858], ["N", 0.8333, 0.5, 0.4858], ["N", 0.0, 0.8333, 0.4858], ["N", 1.0, 0.3333, 0.4858], ["Ga", 0.1667, 0.6667, 0.443], ["Ga", 0.3333, 1.0, 0.443], ["Ga", 0.1667, 0.1667, 0.443], ["Ga", 0.3333, 0.5, 0.443], ["Ga", 0.5, 0.8333, 0.443], ["Ga", 0.5, 0.3333, 0.443], ["Ga", 0.6667, 0.6667, 0.443], ["Ga", 0.8333, 1.0, 0.443], ["Ga", 0.6667, 0.1667, 0.443], ["Ga", 0.8333, 0.5, 0.443], ["Ga", 0.0, 0.8333, 0.443], ["Ga", 1.0, 0.3333, 0.443], ["N", 0.0, 0.5, 0.429], ["N", 0.1667, 0.8333, 0.429], ["N", 0.0, 0.0, 0.429], ["N", 0.1667, 0.3333, 0.429], ["N", 0.3333, 0.6667, 0.429], ["N", 0.3333, 0.1667, 0.429], ["N", 0.5, 0.5, 0.429], ["N", 0.6667, 0.8333, 0.429], ["N", 0.5, 0.0, 0.429], ["N", 0.6667, 0.3333, 0.429], ["N", 0.8333, 0.6667, 0.429], ["N", 0.8333, 0.1667, 0.429], ["Ga", 0.0, 0.5, 0.3862], ["Ga", 0.1667, 0.8333, 0.3862], ["Ga", 0.0, 0.0, 0.3862], ["Ga", 0.1667, 0.3333, 0.3862], ["Ga", 0.3333, 0.6667, 0.3862], ["Ga", 0.3333, 0.1667, 0.3862], ["Ga", 0.5, 0.5, 0.3862], ["Ga", 0.6667, 0.8333, 0.3862], ["Ga", 0.5, 0.0, 0.3862], ["Ga", 0.6667, 0.3333, 0.3862], ["Ga", 0.8333, 0.6667, 0.3862], ["Ga", 0.8333, 0.1667, 0.3862], ["N", 0.1667, 0.6667, 0.3722], ["N", 0.3333, 1.0, 0.3722], ["N", 0.1667, 0.1667, 0.3722], ["N", 0.3333, 0.5, 0.3722], ["N", 0.5, 0.8333, 0.3722], ["N", 0.5, 0.3333, 0.3722], ["N", 0.6667, 0.6667, 0.3722], ["N", 0.8333, 1.0, 0.3722], ["N", 0.6667, 0.1667, 0.3722], ["N", 0.8333, 0.5, 0.3722], ["N", 0.0, 0.8333, 0.3722], ["N", 1.0, 0.3333, 0.3722], ["H", 0.3333, 1.0, 0.3499], ["H", 0.1667, 0.1667, 0.3499], ["H", 0.3333, 0.5, 0.3499], ["H", 0.5, 0.8333, 0.3499], ["H", 0.6667, 0.6667, 0.3499], ["H", 0.6667, 0.1667, 0.3499], ["H", 0.8333, 0.5, 0.3499], ["H", 0.0, 0.8333, 0.3499], ["H", 1.0, 0.3333, 0.3499], ["Ga", 0.9991, 0.5018, 0.0019], ["Ga", 0.168, 0.8362, 0.9996], ["Ga", 0.9987, 0.002, 0.9991], ["Ga", 0.1639, 0.3337, 0.9999], ["Ga", 0.3336, 0.6667, 0.9989], ["Ga", 0.3339, 0.1684, 0.0001], ["Ga", 0.5056, 0.5002, 0.0014], ["Ga", 0.6665, 0.8329, 0.9993], ["Ga", 0.4966, 0.9961, 0.0006], ["Ga", 0.6657, 0.328, 0.0026], ["Ga", 0.8354, 0.6682, 0.0021], ["Ga", 0.8304, 0.1664, 0.0002], ["N", 0.1683, 0.6691, 0.0141], ["N", 0.3316, 0.0012, 0.014], ["N", 0.1678, 0.1698, 0.0136], ["N", 0.3352, 0.4999, 0.0125], ["N", 0.4986, 0.8297, 0.014], ["N", 0.501, 0.3328, 0.0153], ["N", 0.6692, 0.6676, 0.0149], ["N", 0.8314, 0.0006, 0.014], ["N", 0.6635, 0.1603, 0.0149], ["N", 0.8315, 0.499, 0.0148], ["N", 0.0026, 0.8367, 0.0139], ["N", 0.9982, 0.3346, 0.0145], ["Ga", 0.1676, 0.6677, 0.0567], ["Ga", 0.333, 0.0002, 0.0566], ["Ga", 0.1668, 0.167, 0.0563], ["Ga", 0.3334, 0.5002, 0.0562], ["Ga", 0.5, 0.8326, 0.0564], ["Ga", 0.4997, 0.3331, 0.0573], ["Ga", 0.667, 0.6673, 0.0571], ["Ga", 0.8329, 0.9999, 0.0563], ["Ga", 0.6663, 0.165, 0.0572], ["Ga", 0.8331, 0.5, 0.0573], ["Ga", 0.0011, 0.8347, 0.0566], ["Ga", 0.9995, 0.3331, 0.0569], ["N", 0.0, 0.5, 0.0708], ["N", 0.1667, 0.8333, 0.0708], ["N", 0.0, 0.0, 0.0708], ["N", 0.1667, 0.3333, 0.0708], ["N", 0.3333, 0.6667, 0.0708], ["N", 0.3333, 0.1667, 0.0708], ["N", 0.5, 0.5, 0.0708], ["N", 0.6667, 0.8333, 0.0708], ["N", 0.5, 0.0, 0.0708], ["N", 0.6667, 0.3333, 0.0708], ["N", 0.8333, 0.6667, 0.0708], ["N", 0.8333, 0.1667, 0.0708], ["Ga", 0.0, 0.5, 0.1135], ["Ga", 0.1667, 0.8333, 0.1135], ["Ga", 0.0, 0.0, 0.1135], ["Ga", 0.1667, 0.3333, 0.1135], ["Ga", 0.3333, 0.6667, 0.1135], ["Ga", 0.3333, 0.1667, 0.1135], ["Ga", 0.5, 0.5, 0.1135], ["Ga", 0.6667, 0.8333, 0.1135], ["Ga", 0.5, 0.0, 0.1135], ["Ga", 0.6667, 0.3333, 0.1135], ["Ga", 0.8333, 0.6667, 0.1135], ["Ga", 0.8333, 0.1667, 0.1135], ["N", 0.1667, 0.6667, 0.1275], ["N", 0.3333, 1.0, 0.1275], ["N", 0.1667, 0.1667, 0.1275], ["N", 0.3333, 0.5, 0.1275], ["N", 0.5, 0.8333, 0.1275], ["N", 0.5, 0.3333, 0.1275], ["N", 0.6667, 0.6667, 0.1275], ["N", 0.8333, 1.0, 0.1275], ["N", 0.6667, 0.1667, 0.1275], ["N", 0.8333, 0.5, 0.1275], ["N", 0.0, 0.8333, 0.1275], ["N", 1.0, 0.3333, 0.1275], ["Ga", 0.1667, 0.6667, 0.1703], ["Ga", 0.3333, 1.0, 0.1703], ["Ga", 0.1667, 0.1667, 0.1703], ["Ga", 0.3333, 0.5, 0.1703], ["Ga", 0.5, 0.8333, 0.1703], ["Ga", 0.5, 0.3333, 0.1703], ["Ga", 0.6667, 0.6667, 0.1703], ["Ga", 0.8333, 1.0, 0.1703], ["Ga", 0.6667, 0.1667, 0.1703], ["Ga", 0.8333, 0.5, 0.1703], ["Ga", 0.0, 0.8333, 0.1703], ["Ga", 1.0, 0.3333, 0.1703], ["N", 0.0, 0.5, 0.1843], ["N", 0.1667, 0.8333, 0.1843], ["N", 0.0, 0.0, 0.1843], ["N", 0.1667, 0.3333, 0.1843], ["N", 0.3333, 0.6667, 0.1843], ["N", 0.3333, 0.1667, 0.1843], ["N", 0.5, 0.5, 0.1843], ["N", 0.6667, 0.8333, 0.1843], ["N", 0.5, 0.0, 0.1843], ["N", 0.6667, 0.3333, 0.1843], ["N", 0.8333, 0.6667, 0.1843], ["N", 0.8333, 0.1667, 0.1843], ["Ga", 0.0, 0.5, 0.2271], ["Ga", 0.1667, 0.8333, 0.2271], ["Ga", 0.0, 0.0, 0.2271], ["Ga", 0.1667, 0.3333, 0.2271], ["Ga", 0.3333, 0.6667, 0.2271], ["Ga", 0.3333, 0.1667, 0.2271], ["Ga", 0.5, 0.5, 0.2271], ["Ga", 0.6667, 0.8333, 0.2271], ["Ga", 0.5, 0.0, 0.2271], ["Ga", 0.6667, 0.3333, 0.2271], ["Ga", 0.8333, 0.6667, 0.2271], ["Ga", 0.8333, 0.1667, 0.2271], ["N", 0.1667, 0.6667, 0.2411], ["N", 0.3333, 1.0, 0.2411], ["N", 0.1667, 0.1667, 0.2411], ["N", 0.3333, 0.5, 0.2411], ["N", 0.5, 0.8333, 0.2411], ["N", 0.5, 0.3333, 0.2411], ["N", 0.6667, 0.6667, 0.2411], ["N", 0.8333, 1.0, 0.2411], ["N", 0.6667, 0.1667, 0.2411], ["N", 0.8333, 0.5, 0.2411], ["N", 0.0, 0.8333, 0.2411], ["N", 1.0, 0.3333, 0.2411], ["H", 0.3333, 1.0, 0.2634], ["H", 0.1667, 0.1667, 0.2634], ["H", 0.3333, 0.5, 0.2634], ["H", 0.5, 0.8333, 0.2634], ["H", 0.6667, 0.6667, 0.2634], ["H", 0.6667, 0.1667, 0.2634], ["H", 0.8333, 0.5, 0.2634], ["H", 0.0, 0.8333, 0.2634], ["H", 1.0, 0.3333, 0.2634], ["O", 0.8111, 0.6624, 0.6526], ["Ti", 0.3343, 0.8524, 0.6758], ["O", 0.9973, 0.1663, 0.9045], ["O", 0.6769, 0.6532, 0.8171], ["O", 0.1267, 0.1337, 0.8155], ["O", 0.9248, 0.1783, 0.8507], ["O", 0.6747, 0.3784, 0.9145], ["O", 0.801, 0.1119, 0.6503], ["O", 0.1926, 0.3303, 0.7611], ["O", 0.6604, 0.3362, 0.6512], ["O", 0.7972, 0.9482, 0.6988], ["O", 0.8369, 0.1841, 0.9596], ["O", 0.984, 0.8156, 0.8015], ["Ga", 0.3337, 0.4042, 0.8848], ["O", 0.4397, 0.2883, 0.832], ["Ti", 0.0269, 0.3109, 0.88], ["O", 0.7899, 0.9593, 0.7986], ["O", 0.5033, 0.5014, 0.6539], ["Ti", 0.8898, 0.4858, 0.7304], ["O", 0.6504, 0.6478, 0.6985], ["O", 0.1304, 0.342, 0.9597], ["Ti", 0.145, 0.4908, 0.9362], ["O", 0.1842, 0.719, 0.7904], ["O", 0.8504, 0.6785, 0.9609], ["Ti", 0.5227, 0.1856, 0.676], ["Ti", 0.1413, 0.8182, 0.8157], ["Ga", 0.6725, 0.4978, 0.6735], ["O", 0.1871, 0.0664, 0.8706], ["O", 0.6486, 0.8152, 0.6541], ["O", 0.2295, 0.4658, 0.9054], ["O", 0.6729, 0.9912, 0.7473], ["Ga", 0.2581, 0.2647, 0.792], ["Ga", 0.5142, 0.4926, 0.8254], ["O", 0.5374, 0.1827, 0.7434], ["Ga", 0.3536, 0.5134, 0.7614], ["O", 0.9934, 0.5232, 0.9613], ["O", 0.1816, 0.8205, 0.6533], ["Ti", 0.8465, 0.8339, 0.6765], ["O", 0.9672, 0.8052, 0.6998], ["Ga", 0.3461, 0.3288, 0.6782], ["O", 0.1795, 0.3063, 0.862], ["Ti", 0.5559, 0.3413, 0.7616], ["O", 0.1819, 0.9243, 0.7474], ["Ga", 0.6898, 0.6795, 0.9448], ["O", 0.6533, 0.804, 0.9603], ["O", 0.6591, 0.1381, 0.6956], ["Ti", 0.0488, 0.62, 0.8805], ["Ti", 0.329, 0.0862, 0.7339], ["O", 0.3678, 0.1972, 0.9606], ["Ti", 0.0284, 0.6485, 0.681], ["O", 0.154, 0.6621, 0.9159], ["Ti", 0.7733, 0.2815, 0.9314], ["O", 0.2579, 0.1847, 0.7128], ["O", 0.9211, 0.6335, 0.9045], ["Ti", 0.8312, 0.82, 0.8152], ["O", 0.4443, 0.3564, 0.9071], ["O", 0.8357, 0.5229, 0.6945], ["O", 0.7105, 0.4455, 0.8554], ["O", 0.1912, 0.3406, 0.656], ["Ga", 0.9917, 0.8421, 0.7401], ["O", 0.4533, 0.9493, 0.9622], ["O", 0.005, 0.6646, 0.7458], ["O", 0.3634, 0.1916, 0.654], ["Ti", 0.4906, 0.8192, 0.7388], ["Ga", 0.3364, 0.1074, 0.8481], ["O", 0.3687, 0.4591, 0.8011], ["Ga", 0.5523, 0.022, 0.8825], ["O", 0.8085, 0.7814, 0.7547], ["O", 0.5087, 0.1398, 0.8618], ["O", 0.0246, 0.2531, 0.7065], ["O", 0.6923, 0.1437, 0.9076], ["O", 0.656, 0.296, 0.9629], ["Ti", 0.6321, 0.4846, 0.8882], ["O", 0.4048, 0.8921, 0.9035], ["O", 0.0176, 0.5434, 0.6512], ["Ti", 0.2078, 0.7438, 0.7517], ["O", 0.3579, 0.2039, 0.7691], ["Ga", 0.981, 0.1559, 0.9435], ["O", 0.9613, 0.955, 0.6512], ["O", 0.4971, 0.0071, 0.6526], ["O", 0.3393, 0.4909, 0.698], ["O", 0.1125, 0.751, 0.8533], ["Ti", 0.7623, 0.066, 0.8302], ["Ga", 0.1121, 0.1999, 0.7311], ["Ti", 0.9971, 0.6703, 0.9408], ["O", 0.2989, 0.6504, 0.9581], ["O", 0.2089, 0.7552, 0.7038], ["O", 0.3008, 0.64, 0.7473], ["Ga", 0.6884, 0.159, 0.7352], ["O", 0.3786, 0.0296, 0.6982], ["Ga", 0.4811, 0.6514, 0.6753], ["O", 0.8952, 0.9202, 0.8482], ["Ti", 0.3293, 0.8252, 0.9383], ["O", 0.2905, 0.9847, 0.8181], ["O", 0.6329, 0.9616, 0.8556], ["Ti", 0.0623, 0.0972, 0.8518], ["Ti", 0.6528, 0.6216, 0.738], ["O", 0.5481, 0.7029, 0.7552], ["O", 0.4849, 0.4595, 0.749], ["O", 0.6861, 0.6441, 0.9067], ["Ti", 0.6236, 0.2911, 0.8329], ["O", 0.0449, 0.5078, 0.7053], ["O", 0.5258, 0.3371, 0.6952], ["Ti", 0.6912, 0.9972, 0.6769], ["O", 0.4947, 0.5166, 0.8645], ["O", 0.6328, 0.3756, 0.7968], ["Ga", 0.1417, 0.4174, 0.6899], ["O", 0.7124, 0.1926, 0.8208], ["O", 0.1622, 0.8228, 0.9578], ["Ga", 0.8142, 0.9569, 0.7578], ["O", 0.5525, 0.4974, 0.9615], ["O", 0.9985, 0.0204, 0.9602], ["O", 0.8338, 0.3206, 0.7477], ["O", 0.0146, 0.4619, 0.8636], ["O", 0.9627, 0.3771, 0.9168], ["O", 0.7211, 0.4977, 0.744], ["O", 0.3926, 0.8994, 0.7504], ["Ti", 0.5169, 0.3309, 0.9429], ["O", 0.9979, 0.0279, 0.7478], ["O", 0.4966, 0.8243, 0.6985], ["O", 0.3508, 0.6933, 0.6545]]}, "definitions": "The barrier for holes is the channel's valence edge less the insulator's, and that for electrons is the insulator's conduction edge less the channel's. By our own rule, the glass's valence edge passes over one filled level for every 20 anions, which in oxides usually puts it 0.2 to 0.7 eV under the highest, and with nitrogen can put it further. Its conduction edge passes over up to as many empty levels that are spread over fewer than ten atoms.", "notes_on_the_results": {"known_limit": "Against 12 measured cases on GaN and SiC, ten of this method's conduction edges were within about 0.8 eV, as often high as low. MgO's was about 3 eV too low, and that of an oxide of Al and Ti 1.5 eV too high. So a change in the barrier for electrons between insulators was no better than predicting none. "}, "run_times": ["r²SCAN and HSE06 on the channel's crystal (4 atoms): 11 s on 16 vCPUs (Intel Xeon).", "melt, quench and vibrations of the glass with PET-MAD, 6 runs (112 atoms): 2,426 to 2,593 s each on 4 vCPUs (AMD EPYC).", "r²SCAN relaxation of the glass in the DFT code, 6 runs (112 atoms): 169 to 519 s each on 16 vCPUs (AMD EPYC).", "levels of the glass in the DFT code, once with HSE06 and twice with dielectric-dependent PBE0, 6 runs (112 atoms): 354 to 638 s each on 16 vCPUs (AMD EPYC).", "melt and quench of the insulator on the channel with PET-MAD, 10 runs (289 atoms): 743 to 1,578 s each on 16 vCPUs (AMD EPYC, Intel Xeon).", "r²SCAN relaxation of the stack in the DFT code, 10 runs (379 atoms): 341 to 715 s each on 16 vCPUs (AMD EPYC)."]}